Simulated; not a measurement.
{"material": "In₀.₀₆₂₅Al₀.₉₃₇₅Sb/Hg₀.₄₃₇₅Cd₀.₅₆₂₅Se on GaSb(110)", "family": "junctions between semiconductors of different families", "design": {"substrate": "GaSb", "face": "110", "first": "In0.0625Al0.9375Sb", "second": "Hg0.4375Cd0.5625Se"}, "junction": "In₀.₀₆₂₅Al₀.₉₃₇₅Sb/Hg₀.₄₃₇₅Cd₀.₅₆₂₅Se on GaSb(110)", "substrate": "GaSb", "face": "110", "method": "VASP. Each layer is strained to the substrate's lattice and relaxed in r²SCAN+rVV10. Its band edges are HSE06's, plus the shift that spin–orbit coupling gives the valence edge in r²SCAN. A superlattice of the two, relaxed in r²SCAN, lines them up. An alloy's conduction edge is the centre of its lowest unfolded valley. Its valence edge comes from the centre of its cell's three top levels, split again by the standard three-band formula, with its parents' calculated splitting under this strain and the cell's own strength of spin–orbit coupling.", "check_against_measurements": {"summary": "Against 14 measured junctions between families, the barrier for holes missed by 0.38 eV on average and by up to 0.75. Ten have germanium or its tin alloy as one side, six of them from one laboratory, and all ten steps came out too large in size. Only two join a III–V to a II–VI, and both came out about 0.2 eV too small. The other two, with silicon and copper chloride, came out 0.6 eV too small, and silicon-rich layers were left out of these rules after that was seen. Ten were measured on (001), where the offset depends on the interface's make-up, and all were calculated on (110). Barriers for electrons missed by 0.34 on average, their changes were no better than predicting none, and the gaps weren't scored.", "properties": {"barrier for holes": {"bar": "missed, with values 0.38 eV off on average against a bar of 0.34, though its error in a change is 0.17 where predicting no change has 0.49", "least_change_taken_as_resolved": "0.65 eV"}}, "failed": {"barrier for electrons": "an error in a change of 0.34 eV, against a bar of 0.17 and 0.33 for predicting no change"}}, "limits": "The atoms are at rest and the interfaces abrupt. Each layer is taken as coherent and uniform, whether or not it could be grown so. This method's gaps are mostly too small, by up to about 0.3 eV in cubic III–V compounds, 0.5 in cubic II–VI ones and 0.9 in ZnO, so it can close a narrow gap that is really open. Real interfaces between families mix and dope each other, which is left out. Against the centre of the top levels in cells of 256 atoms, in r²SCAN without spin–orbit coupling, an alloy's valence edge was mostly within 0.04 eV, but up to 0.12 too low in alloys of very unlike anions, whose highest, partly localised level lay up to 0.18 above it. The small cell also mixes the valleys, so the conduction edge can lie 0.3 eV above the cell's lowest level, and is then uncertain by about 0.1.", "definition": "A barrier is the step in energy that a carrier meets in passing from the first layer into the second, as the mean of the superlattice's two interfaces. For electrons it is the second layer's conduction edge less the first's, and for holes the first layer's valence edge less the second's.", "barriers_eV": {"HSE06": {"electrons": -1.555, "holes": 0.732}, "HSE06 with spin–orbit coupling": {"electrons": -1.555, "holes": 0.827}}, "alignment_as_calculated": "of type III (a broken gap), with electrons in the second layer and holes in the first, whose edges overlap by 0.21 eV (within the method's error of touching)", "first_layer": {"material": "In0.0625Al0.9375Sb", "cell": "one special quasirandom structure of 32 atoms", "unstrained_a_by_Vegards_law_A": 6.187, "mean_strain_in_plane_percent": -1.26, "strain_along_growth_axis_percent": 0.83, "mean_tensile_stress_in_plane_GPa": -1.5, "mean_bond_lengths_A": {"Al–Sb": 2.657, "In–Sb": 2.775}, "band_gap_eV": {"HSE06": 1.529, "HSE06 with spin–orbit coupling": 1.34}, "HSE06_valleys_above_conduction_edge_eV": {"X": [0.13, 0.13, 0.0], "Δ": [0.13, 0.13, 0.01], "L": [0.38, 0.38, 0.18, 0.18], "Γ": [0.6]}, "splitting_of_top_two_valence_bands_from_its_parents_under_this_strain_eV": 0.103, "small_cells_own_highest_level_above_the_valence_edge_eV": -0.003, "structure_before_relaxing": {"cell_A": [[8.639, 0.0, 0.0], [0.0, 12.218, 0.0], [0.0, 0.0, 8.817]], "symbols": ["In", "Sb", "Al", "Sb", "Al", "Sb", "Al", "Sb", "Al", "Sb", "Al", "Sb", "Al", "Sb", "Al", "Sb", "Al", "Sb", "Al", "Sb", "Al", "Sb", "Al", "Sb", "Al", "Sb", "Al", "Sb", "Al", "Sb", "Al", "Sb"], "positions_A": [[0.0, 0.0, 1.102], [0.0, 1.527, 3.306], [2.16, 3.054, 3.306], [2.16, 4.582, 1.102], [0.0, 0.0, 5.51], [0.0, 1.527, 7.715], [2.16, 3.054, 7.715], [2.16, 4.582, 5.51], [0.0, 6.109, 1.102], [0.0, 7.636, 3.306], [2.16, 9.164, 3.306], [2.16, 10.691, 1.102], [0.0, 6.109, 5.51], [0.0, 7.636, 7.715], [2.16, 9.164, 7.715], [2.16, 10.691, 5.51], [4.32, 0.0, 1.102], [4.32, 1.527, 3.306], [6.48, 3.054, 3.306], [6.48, 4.582, 1.102], [4.32, 0.0, 5.51], [4.32, 1.527, 7.715], [6.48, 3.054, 7.715], [6.48, 4.582, 5.51], [4.32, 6.109, 1.102], [4.32, 7.636, 3.306], [6.48, 9.164, 3.306], [6.48, 10.691, 1.102], [4.32, 6.109, 5.51], [4.32, 7.636, 7.715], [6.48, 9.164, 7.715], [6.48, 10.691, 5.51]]}, "structure_after_relaxing": {"cell_A": [[8.639, 0.0, 0.0], [0.0, 12.218, 0.0], [0.0, 0.0, 8.822]], "symbols": ["In", "Sb", "Al", "Sb", "Al", "Sb", "Al", "Sb", "Al", "Sb", "Al", "Sb", "Al", "Sb", "Al", "Sb", "Al", "Sb", "Al", "Sb", "Al", "Sb", "Al", "Sb", "Al", "Sb", "Al", "Sb", "Al", "Sb", "Al", "Sb"], "positions_A": [[0.0, 0.018, 1.103], [-0.0, 1.592, 3.395], [2.177, 3.085, 3.32], [2.159, 4.571, 1.103], [-0.0, 0.005, 5.514], [-0.0, 1.592, 7.633], [2.177, 3.085, 7.708], [2.17, 4.592, 5.514], [-0.0, 6.118, 1.103], [0.0, 7.625, 3.308], [2.171, 9.153, 3.323], [2.241, 10.608, 1.103], [-0.0, 6.121, 5.514], [-0.0, 7.625, 7.72], [2.171, 9.153, 7.705], [2.161, 10.68, 5.514], [4.32, 0.01, 1.103], [4.32, 1.515, 3.308], [6.462, 3.085, 3.32], [6.48, 4.571, 1.103], [4.32, 0.009, 5.514], [4.32, 1.515, 7.719], [6.462, 3.085, 7.708], [6.469, 4.592, 5.514], [4.32, 6.115, 1.103], [4.32, 7.606, 3.317], [6.469, 9.153, 3.323], [6.399, 10.608, 1.103], [4.32, 6.122, 5.514], [4.32, 7.606, 7.711], [6.469, 9.153, 7.705], [6.478, 10.68, 5.514]]}}, "second_layer": {"material": "Hg0.4375Cd0.5625Se", "cell": "one special quasirandom structure of 32 atoms", "unstrained_a_by_Vegards_law_A": 6.136, "mean_strain_in_plane_percent": -0.44, "strain_along_growth_axis_percent": 0.43, "mean_tensile_stress_in_plane_GPa": -0.3, "mean_bond_lengths_A": {"Cd–Se": 2.644, "Hg–Se": 2.665}, "band_gap_eV": {"HSE06": 0.707, "HSE06 with spin–orbit coupling": 0.612}, "HSE06_valleys_above_conduction_edge_eV": {"Γ": [0.0], "L": [1.89, 1.89, 1.86, 1.86], "X": [3.08, 3.07, 3.06], "Δ": [3.14, 3.14, 3.11]}, "splitting_of_top_two_valence_bands_from_its_parents_under_this_strain_eV": 0.023, "small_cells_own_highest_level_above_the_valence_edge_eV": 0.002, "structure_before_relaxing": {"cell_A": [[8.639, 0.0, 0.0], [0.0, 12.218, 0.0], [0.0, 0.0, 8.701]], "symbols": ["Hg", "Se", "Hg", "Se", "Cd", "Se", "Cd", "Se", "Hg", "Se", "Hg", "Se", "Cd", "Se", "Hg", "Se", "Hg", "Se", "Cd", "Se", "Cd", "Se", "Cd", "Se", "Cd", "Se", "Hg", "Se", "Cd", "Se", "Cd", "Se"], "positions_A": [[0.0, 0.0, 1.088], [0.0, 1.527, 3.263], [2.16, 3.054, 3.263], [2.16, 4.582, 1.088], [0.0, 0.0, 5.438], [0.0, 1.527, 7.613], [2.16, 3.054, 7.613], [2.16, 4.582, 5.438], [0.0, 6.109, 1.088], [0.0, 7.636, 3.263], [2.16, 9.164, 3.263], [2.16, 10.691, 1.088], [0.0, 6.109, 5.438], [0.0, 7.636, 7.613], [2.16, 9.164, 7.613], [2.16, 10.691, 5.438], [4.32, 0.0, 1.088], [4.32, 1.527, 3.263], [6.48, 3.054, 3.263], [6.48, 4.582, 1.088], [4.32, 0.0, 5.438], [4.32, 1.527, 7.613], [6.48, 3.054, 7.613], [6.48, 4.582, 5.438], [4.32, 6.109, 1.088], [4.32, 7.636, 3.263], [6.48, 9.164, 3.263], [6.48, 10.691, 1.088], [4.32, 6.109, 5.438], [4.32, 7.636, 7.613], [6.48, 9.164, 7.613], [6.48, 10.691, 5.438]]}, "structure_after_relaxing": {"cell_A": [[8.639, 0.0, 0.0], [0.0, 12.218, 0.0], [0.0, 0.0, 8.715]], "symbols": ["Hg", "Se", "Hg", "Se", "Cd", "Se", "Cd", "Se", "Hg", "Se", "Hg", "Se", "Cd", "Se", "Hg", "Se", "Hg", "Se", "Cd", "Se", "Cd", "Se", "Cd", "Se", "Cd", "Se", "Hg", "Se", "Cd", "Se", "Cd", "Se"], "positions_A": [[-0.004, 0.018, 1.084], [-0.013, 1.528, 3.281], [2.163, 3.064, 3.279], [2.174, 4.572, 1.079], [-0.004, 0.008, 5.448], [-0.002, 1.54, 7.607], [2.159, 3.057, 7.626], [2.161, 4.592, 5.469], [-0.007, 6.101, 1.082], [0.001, 7.612, 3.278], [2.162, 9.166, 3.274], [2.16, 10.687, 1.088], [-0.004, 6.104, 5.45], [-0.015, 7.63, 7.611], [2.163, 9.164, 7.617], [2.16, 10.712, 5.445], [4.325, 0.016, 1.083], [4.337, 1.523, 3.282], [6.481, 3.071, 3.271], [6.458, 4.558, 1.086], [4.325, 0.006, 5.448], [4.32, 1.537, 7.606], [6.478, 3.063, 7.619], [6.479, 4.577, 5.446], [4.32, 6.115, 1.086], [4.318, 7.602, 3.271], [6.477, 9.165, 3.28], [6.481, 10.672, 1.082], [4.324, 6.11, 5.454], [4.337, 7.619, 7.626], [6.477, 9.169, 7.621], [6.48, 10.698, 5.464]]}}, "superlattice_before_relaxing": {"cell_A": [[8.639, 0.0, 0.0], [0.0, 12.218, 0.0], [0.0, 0.0, 35.075]], "symbols": ["In", "Sb", "Al", "Sb", "Al", "Sb", "Al", "Sb", "Al", "Sb", "Al", "Sb", "Al", "Sb", "Al", "Sb", "Al", "Sb", "Al", "Sb", "Al", "Sb", "Al", "Sb", "Al", "Sb", "Al", "Sb", "Al", "Sb", "Al", "Sb", "In", "Sb", "Al", "Sb", "Al", "Sb", "Al", "Sb", "Al", "Sb", "Al", "Sb", "Al", "Sb", "Al", "Sb", "Al", "Sb", "Al", "Sb", "Al", "Sb", "Al", "Sb", "Al", "Sb", "Al", "Sb", "Al", "Sb", "Al", "Sb", "Hg", "Se", "Hg", "Se", "Cd", "Se", "Cd", "Se", "Hg", "Se", "Hg", "Se", "Cd", "Se", "Hg", "Se", "Hg", "Se", "Cd", "Se", "Cd", "Se", "Cd", "Se", "Cd", "Se", "Hg", "Se", "Cd", "Se", "Cd", "Se", "Hg", "Se", "Hg", "Se", "Cd", "Se", "Cd", "Se", "Hg", "Se", "Hg", "Se", "Cd", "Se", "Hg", "Se", "Hg", "Se", "Cd", "Se", "Cd", "Se", "Cd", "Se", "Cd", "Se", "Hg", "Se", "Cd", "Se", "Cd", "Se"], "positions_A": [[0.0, 0.018, 1.103], [-0.0, 1.592, 3.395], [2.177, 3.085, 3.32], [2.159, 4.571, 1.103], [-0.0, 0.005, 5.514], [-0.0, 1.592, 7.633], [2.177, 3.085, 7.708], [2.17, 4.592, 5.514], [-0.0, 6.118, 1.103], [-0.0, 7.625, 3.308], [2.171, 9.153, 3.323], [2.241, 10.608, 1.103], [-0.0, 6.121, 5.514], [-0.0, 7.625, 7.72], [2.171, 9.153, 7.705], [2.161, 10.68, 5.514], [4.32, 0.01, 1.103], [4.32, 1.515, 3.308], [6.462, 3.085, 3.32], [6.48, 4.571, 1.103], [4.32, 0.009, 5.514], [4.32, 1.515, 7.719], [6.462, 3.085, 7.708], [6.469, 4.592, 5.514], [4.32, 6.115, 1.103], [4.32, 7.606, 3.317], [6.469, 9.153, 3.323], [6.399, 10.608, 1.103], [4.32, 6.122, 5.514], [4.32, 7.606, 7.711], [6.469, 9.153, 7.705], [6.478, 10.68, 5.514], [0.0, 0.018, 9.925], [-0.0, 1.592, 12.217], [2.177, 3.085, 12.143], [2.159, 4.571, 9.925], [-0.0, 0.005, 14.336], [-0.0, 1.592, 16.456], [2.177, 3.085, 16.53], [2.17, 4.592, 14.336], [-0.0, 6.118, 9.925], [-0.0, 7.625, 12.131], [2.171, 9.153, 12.145], [2.241, 10.608, 9.925], [-0.0, 6.121, 14.336], [-0.0, 7.625, 16.542], [2.171, 9.153, 16.527], [2.161, 10.68, 14.336], [4.32, 0.01, 9.925], [4.32, 1.515, 12.131], [6.462, 3.085, 12.143], [6.48, 4.571, 9.925], [4.32, 0.009, 14.336], [4.32, 1.515, 16.542], [6.462, 3.085, 16.53], [6.469, 4.592, 14.336], [4.32, 6.115, 9.925], [4.32, 7.606, 12.139], [6.469, 9.153, 12.145], [6.399, 10.608, 9.925], [4.32, 6.122, 14.336], [4.32, 7.606, 16.534], [6.469, 9.153, 16.527], [6.478, 10.68, 14.336], [8.635, 0.018, 18.729], [8.626, 1.528, 20.926], [2.163, 3.064, 20.924], [2.174, 4.572, 18.723], [8.636, 0.008, 23.093], [8.638, 1.54, 25.252], [2.159, 3.057, 25.27], [2.161, 4.592, 23.114], [8.633, 6.101, 18.726], [0.001, 7.612, 20.922], [2.162, 9.166, 20.919], [2.16, 10.687, 18.733], [8.636, 6.104, 23.095], [8.625, 7.63, 25.255], [2.163, 9.164, 25.262], [2.16, 10.712, 23.09], [4.325, 0.016, 18.728], [4.337, 1.523, 20.926], [6.481, 3.071, 20.915], [6.458, 4.558, 18.731], [4.325, 0.006, 23.093], [4.32, 1.537, 25.251], [6.478, 3.063, 25.264], [6.479, 4.577, 23.091], [4.32, 6.115, 18.731], [4.318, 7.602, 20.916], [6.477, 9.165, 20.924], [6.481, 10.672, 18.726], [4.324, 6.11, 23.099], [4.337, 7.619, 25.271], [6.477, 9.169, 25.266], [6.48, 10.698, 23.109], [8.635, 0.018, 27.444], [8.626, 1.528, 29.641], [2.163, 3.064, 29.639], [2.174, 4.572, 27.438], [8.636, 0.008, 31.808], [8.638, 1.54, 33.967], [2.159, 3.057, 33.985], [2.161, 4.592, 31.829], [8.633, 6.101, 27.441], [0.001, 7.612, 29.638], [2.162, 9.166, 29.634], [2.16, 10.687, 27.448], [8.636, 6.104, 31.81], [8.625, 7.63, 33.97], [2.163, 9.164, 33.977], [2.16, 10.712, 31.805], [4.325, 0.016, 27.443], [4.337, 1.523, 29.642], [6.481, 3.071, 29.63], [6.458, 4.558, 27.446], [4.325, 0.006, 31.808], [4.32, 1.537, 33.966], [6.478, 3.063, 33.979], [6.479, 4.577, 31.806], [4.32, 6.115, 27.446], [4.318, 7.602, 29.631], [6.477, 9.165, 29.639], [6.481, 10.672, 27.442], [4.324, 6.11, 31.814], [4.337, 7.619, 33.986], [6.477, 9.169, 33.981], [6.48, 10.698, 31.824]]}, "superlattice_after_relaxing": {"cell_A": [[8.639, 0.0, 0.0], [0.0, 12.218, 0.0], [0.0, 0.0, 35.075]], "symbols": ["In", "Sb", "Al", "Sb", "Al", "Sb", "Al", "Sb", "Al", "Sb", "Al", "Sb", "Al", "Sb", "Al", "Sb", "Al", "Sb", "Al", "Sb", "Al", "Sb", "Al", "Sb", "Al", "Sb", "Al", "Sb", "Al", "Sb", "Al", "Sb", "In", "Sb", "Al", "Sb", "Al", "Sb", "Al", "Sb", "Al", "Sb", "Al", "Sb", "Al", "Sb", "Al", "Sb", "Al", "Sb", "Al", "Sb", "Al", "Sb", "Al", "Sb", "Al", "Sb", "Al", "Sb", "Al", "Sb", "Al", "Sb", "Hg", "Se", "Hg", "Se", "Cd", "Se", "Cd", "Se", "Hg", "Se", "Hg", "Se", "Cd", "Se", "Hg", "Se", "Hg", "Se", "Cd", "Se", "Cd", "Se", "Cd", "Se", "Cd", "Se", "Hg", "Se", "Cd", "Se", "Cd", "Se", "Hg", "Se", "Hg", "Se", "Cd", "Se", "Cd", "Se", "Hg", "Se", "Hg", "Se", "Cd", "Se", "Hg", "Se", "Hg", "Se", "Cd", "Se", "Cd", "Se", "Cd", "Se", "Cd", "Se", "Hg", "Se", "Cd", "Se", "Cd", "Se"], "positions_A": [[-0.051, 0.161, 1.11], [-0.006, 1.801, 3.371], [2.183, 3.287, 3.36], [2.16, 4.742, 1.154], [-0.002, 0.199, 5.492], [-0.0, 1.786, 7.619], [2.176, 3.28, 7.742], [2.17, 4.788, 5.552], [-0.0, 6.256, 1.07], [-0.007, 7.816, 3.262], [2.173, 9.321, 3.406], [2.249, 10.86, 1.259], [0.001, 6.319, 5.482], [0.001, 7.821, 7.696], [2.17, 9.349, 7.754], [2.161, 10.875, 5.568], [4.358, 0.191, 1.068], [4.327, 1.714, 3.278], [6.457, 3.301, 3.371], [6.482, 4.736, 1.149], [4.322, 0.201, 5.487], [4.319, 1.711, 7.695], [6.463, 3.279, 7.744], [6.468, 4.795, 5.562], [4.323, 6.248, 1.06], [4.326, 7.787, 3.27], [6.465, 9.353, 3.366], [6.375, 10.745, 1.125], [4.317, 6.321, 5.49], [4.318, 7.801, 7.7], [6.468, 9.347, 7.742], [6.478, 10.873, 5.553], [-0.002, 0.214, 9.913], [-0.001, 1.793, 12.208], [2.176, 3.29, 12.192], [2.157, 4.766, 9.96], [-0.001, 0.192, 14.312], [0.0, 1.756, 16.442], [2.157, 3.262, 16.614], [2.17, 4.791, 14.406], [-0.001, 6.313, 9.895], [-0.001, 7.827, 12.088], [2.175, 9.346, 12.196], [2.242, 10.805, 9.972], [-0.0, 6.313, 14.271], [-0.001, 7.9, 16.393], [2.194, 9.358, 16.618], [2.165, 10.876, 14.396], [4.32, 0.206, 9.896], [4.319, 1.726, 12.086], [6.462, 3.291, 12.194], [6.481, 4.766, 9.962], [4.319, 0.203, 14.261], [4.317, 1.76, 16.407], [6.48, 3.258, 16.609], [6.468, 4.792, 14.408], [4.319, 6.308, 9.912], [4.319, 7.792, 12.13], [6.463, 9.347, 12.192], [6.396, 10.801, 9.964], [4.318, 6.342, 14.346], [4.317, 7.806, 16.541], [6.443, 9.355, 16.618], [6.472, 10.876, 14.395], [8.635, 0.023, 18.5], [8.615, 1.271, 20.913], [2.161, 2.763, 20.905], [2.143, 4.428, 18.715], [8.633, -0.226, 23.093], [8.638, 1.321, 25.241], [2.164, 2.841, 25.235], [2.164, 4.361, 23.064], [8.646, 6.177, 18.456], [0.002, 7.351, 20.904], [2.144, 8.911, 20.86], [2.16, 10.56, 18.704], [8.637, 5.875, 23.104], [8.628, 7.401, 25.267], [2.163, 8.954, 25.218], [2.163, 10.482, 23.036], [4.323, 0.033, 18.476], [4.348, 1.27, 20.898], [6.483, 2.821, 20.876], [6.493, 4.431, 18.709], [4.328, -0.217, 23.089], [4.321, 1.308, 25.257], [6.476, 2.848, 25.232], [6.476, 4.351, 23.047], [4.313, 6.014, 18.642], [4.318, 7.376, 20.925], [6.495, 8.905, 20.87], [6.479, 10.55, 18.707], [4.322, 5.887, 23.114], [4.334, 7.396, 25.284], [6.478, 8.946, 25.231], [6.478, 10.461, 23.061], [8.64, -0.19, 27.44], [8.628, 1.301, 29.645], [2.166, 2.842, 29.604], [2.174, 4.352, 27.416], [8.649, -0.243, 31.799], [8.641, 1.441, 33.88], [2.161, 3.005, 34.089], [2.169, 4.364, 31.805], [8.631, 5.894, 27.479], [0.002, 7.392, 29.684], [2.159, 8.961, 29.61], [2.162, 10.467, 27.424], [8.645, 5.873, 31.864], [8.661, 7.463, 34.041], [2.173, 9.19, 34.234], [2.158, 10.446, 31.829], [4.323, -0.186, 27.477], [4.338, 1.29, 29.699], [6.482, 2.845, 29.609], [6.458, 4.335, 27.428], [4.312, -0.256, 31.862], [4.322, 1.374, 34.034], [6.482, 3.012, 34.068], [6.475, 4.367, 31.781], [4.321, 5.902, 27.473], [4.32, 7.394, 29.657], [6.482, 8.957, 29.599], [6.481, 10.458, 27.411], [4.319, 5.885, 31.834], [4.305, 7.438, 34.025], [6.473, 9.016, 34.053], [6.484, 10.456, 31.818]]}, "run_times": ["r²SCAN+rVV10 relaxation of a strained layer in VASP, 2 runs (32 atoms): 1,101 to 1,497 s each on 16 vCPUs (AMD EPYC, Intel Xeon).", "r²SCAN and HSE06 levels of a strained layer in VASP, 2 runs (32 atoms): 1,046 to 1,693 s each on 16 vCPUs (AMD EPYC).", "r²SCAN levels of a strained layer, without and with spin–orbit coupling, in VASP, 2 runs (32 atoms): 455 to 515 s each on 16 vCPUs (AMD EPYC, Intel Xeon).", "r²SCAN relaxation of the superlattice in VASP (128 atoms): 3,437 s on 60 vCPUs (Intel Xeon)."]}